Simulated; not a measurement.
{"step": "SiCl2N(CH3)2* → SiClN(CH3)2* + Cl*", "face": "CsCl-type RuSi(110)", "about": "Part of a network of reactions for the thermal atomic layer deposition of RuSi on itself. The slab was cut from the crystal at rev-vdW-DF2's lattice (a = 2.931 Å), and is 6.3 Å thick, with its lowest 50% of atoms held and Ru and Si outermost. In rev-vdW-DF2 it had the lowest surface energy of 8 endings of 5 low-index faces that aren't polar, each in its smallest cell, at chemical potentials midway between those of the film's equilibria with its two neighbouring solids. In rev-vdW-DF2's tests of this slab with Cl, CO and an adatom, a finer k-mesh than the energies' moved an energy of adsorption by up to 0.03 eV (1.5%), a wider cell (where the site was the same) by 0.02 eV (1.1%), and more held layers by 0.04 eV (2.2%), where the percentages are of those energies' mean size. The film is taken to be this form of the crystal, though it may grow in another, or be amorphous.", "method": "Plane-wave PAW DFT in our DFT code. rev-vdW-DF2 made the structures and vibrations, from starts that learned potentials proposed, and r²SCAN+rVV10, optB88-vdW and RPBE are single points on those structures. optB88-vdW is close kin to rev-vdW-DF2, so their agreement shows little, and RPBE has no dispersion, so it binds large fragments too weakly. A star marks what is adsorbed. Each fragment is alone in its cell on a clean face, where a film that grows is crowded and rough. Energies are electronic, with no zero-point energy unless they say so. The slab is Ru32Si32, with its lowest 32 atoms held, in a cell of 0.97 nm² by 25 Å, with a dipole correction. Its k-mesh is 2×2 shifted for structures and 3×3 for energies, which are extrapolated from a Gaussian smearing of 0.2 eV. Each energy had a search for lower electronic states. rev-vdW-DF2's also tested for a magnet, and the other methods have spin only where it found one. Wavenumbers are with the slab held still, so by the reduced mass the stretch of a bond to one of its atoms is too low, by up to about half where that atom is much the lighter. Reactants and products are each at their lowest found, and apart, from runs that aren't among those timed here. Atoms count as bonded within 1.22 times the sum of their covalent radii plus 0.1 Å, and hollows of different stacking aren't told apart.", "search": "The learned potential PET-MAD began 18 scans and 40 guesses with the bonds half made, and refined the lowest, which it also tried at 24 other places. Another learned potential climbed from 32 copies of the lowest tops. DFT tried 3 of the lowest paths, and a lower one may exist. Moves between sites and conformers are taken to be faster than the step. One calculator jumped between all these structures, which is the likely cause of any warning on its trajectory's energy.", "known_errors": ["Against 15 barriers of small molecules on Ru, Rh, Ir and NiAl, derived from measurements (three are those of functionals that match molecular beams, one of them RPBE), the mean absolute error was 0.41 eV (46% of the mean size) in rev-vdW-DF2, 0.50 (55%) in r²SCAN+rVV10, 0.35 (39%) in optB88-vdW and 0.16 (18%) in RPBE. On average rev-vdW-DF2 put the 7 from the gas 0.56 eV (77%) too low, the 5 splittings on the surface 0.29 eV (31%) too low and the 3 recombinations 0.28 eV (22%) too high. In rev-vdW-DF2, 29 differences between them of over 0.2 eV (0.87 on average) were 58% off, and 86% had the right sign. So rev-vdW-DF2 missed our pass mark (0.2 eV and 25%, with differences under 50% off and 85% right in sign). RPBE met it. Trends between faces are barely tested. No measured case had a halogen, a precursor or a large ligand, or was on Mo or a silicide.", "A random 162 steps were searched again on PET-MAD alone, about three times as hard and from another seed. In rev-vdW-DF2 its top was over 0.1 eV lower (about 14% of a typical barrier) in 24, and that much higher in 11. Only 10 of the lower ones were converged saddles that lead to the products, and those were at most 0.5 eV lower.", "As a test of the program alone, VASP made r²SCAN+rVV10 single points on the same structures for 1099 steps of smaller fragments without spin. Its barriers differed from our DFT code's by a mean 0.004 eV (0.6% of their mean size), and by at most 0.03."], "outcome": "The top is a saddle that was converged on DFT's forces, with a negative curvature along its mode. DFT relaxations from its two sides gave the structures before and after it. Those could stop at 0.05 eV/Å, so either may be a shelf and no true minimum.", "top_above_the_reactants_eV": {"rev-vdW-DF2": 0.54, "r²SCAN+rVV10": 0.59, "optB88-vdW": 0.56, "RPBE": 0.59, "range": "0.05 eV, 9% of their mean size (0.05 eV without RPBE)"}, "reaction_energy_eV": {"rev-vdW-DF2": 0.21, "r²SCAN+rVV10": 0.32, "optB88-vdW": 0.25, "RPBE": 0.21, "range": "0.11 eV, 44% of their mean size (0.11 eV without RPBE)", "signs": "agree"}, "rates": {"about": "By transition-state theory, at kT/h over the highest in free energy of the top and the two sides, with no tunnelling, diffusion or count of equivalent paths. Where two fragments meet, a constant is per site, and is to be multiplied by both coverages. The adsorbate's atoms vibrate harmonically on a rigid slab, with imaginary modes and those under 50 cm⁻¹ raised to that, which understates the entropy of what is loosely bound.", "°C": [200, 300, 400], "forward": {"rev-vdW-DF2_zero_point_change_to_the_top_eV": -0.04, "rev-vdW-DF2_prefactor_over_the_top_at_300_°C_per_s": "1.9e+13", "log10_rate_constant_per_s": {"rev-vdW-DF2": [7.9, 8.9, 9.6], "r²SCAN+rVV10": [7.4, 8.5, 9.2], "optB88-vdW": [7.7, 8.7, 9.4], "RPBE": [7.4, 8.5, 9.2], "range": [0.5, 0.4, 0.4], "range_without_RPBE": [0.5, 0.4, 0.4]}}, "backward": {"rev-vdW-DF2_zero_point_change_to_the_top_eV": -0.01, "rev-vdW-DF2_prefactor_over_the_top_at_300_°C_per_s": "3.6e+12", "log10_rate_constant_per_s": {"rev-vdW-DF2": [9.2, 9.8, 10.2], "r²SCAN+rVV10": [9.8, 10.3, 10.6], "optB88-vdW": [9.3, 9.9, 10.3], "RPBE": [8.6, 9.3, 9.8], "range": [1.2, 1.0, 0.8], "range_without_RPBE": [0.6, 0.5, 0.4]}}}, "in_rev-vdW-DF2": {"apart": {"SiCl2N(CH3)2*": "N to 1 Ru; Si to 1 Ru", "SiClN(CH3)2*": "N to 1 Si; Si to 2 Ru and 2 Si", "Cl*": "Cl to 2 Ru"}, "along_the_path": {"before": {"eV_against_the_top_on_the_structures_mesh": -0.51, "parting_Si10–Cl11_Å": 2.11, "bonded": "N to 1 Ru; Si to 1 Ru"}, "top": {"eV_against_the_top_on_the_structures_mesh": 0.0, "parting_Si10–Cl11_Å": 3.85, "bonded": "N to 1 Ru; Si to 2 Ru; Cl to 1 Ru"}, "after": {"eV_against_the_top_on_the_structures_mesh": -0.07, "parting_Si10–Cl11_Å": 4.79, "bonded": "N to 1 Ru; Si to 2 Ru and 1 Si; Cl to 1 Ru"}}, "at_the_top": {"bonds_to_the_slab_Å": {"N5–Ru(s)": [2.36], "Si10–Ru(s)": [2.24, 2.97], "Cl11–Ru(s)": [2.42]}, "own_bonds_Å": {"C1–N5": 1.49, "N5–C6": 1.49, "N5–Si10": 1.81, "Si10–Cl12": 2.07}, "bader_charge_e": -0.15, "bader_charges_e": {"C1": 0.28, "N5": -1.34, "C6": 0.28, "Si10": 1.75, "Cl11": -0.56, "Cl12": -0.72}, "work_function_eV": {"clean": 5.14, "with_it": 4.77}, "d_band_centre_of_the_bonded_atoms_when_clean_eV": -1.33, "largest_move_of_a_slab_atom_Å": 0.14, "wavenumbers_cm-1": "19i 49 62 67 79 114 129 184 206 215 242 262 291 303 379 448 557 610 883 996 1065 1091 1131 1209 1384 1410 1416 1433 1437 1450 2913 2921 2985 2995 3007 3010", "structure_Å": "C1 0.00 0.00 3.05; H2 -0.12 -0.25 4.12; H3 -0.98 0.24 2.62; H4 0.64 0.89 2.95; N5 0.63 -1.13 2.32; C6 1.90 -1.49 3.02; H7 2.60 -0.64 2.94; H8 2.36 -2.38 2.58; H9 1.70 -1.69 4.09; Si10 -0.45 -2.56 2.06; Cl11 2.20 -5.34 2.34; Cl12 -1.21 -3.03 3.93; Ru(s) 0.78 -0.82 -0.01; Ru(s) -0.86 -3.21 -0.04; Ru(s) 2.47 -5.60 -0.05"}}, "run_times": ["a search for a fragment's poses with the learned potential PET-MAD (76 atoms): 318 s on 16 vCPUs (AMD EPYC).", "a search for a step's saddles with the learned potential PET-MAD (76 atoms): 813 s on 16 vCPUs (AMD EPYC).", "rev-vdW-DF2 search for a saddle and its ends in our DFT code, with the learned potential PET-MAD choosing the steps, 2 runs (76 atoms): 263 to 1,739 s each on 16 vCPUs (AMD EPYC, Intel Xeon).", "rev-vdW-DF2 relaxation of a slab in our DFT code (64 atoms): 22 s on 16 vCPUs (AMD EPYC).", "rev-vdW-DF2 single point on a slab in our DFT code, with a search for lower electronic states, 3 runs (64 to 76 atoms): 13 to 461 s each on 16 vCPUs (AMD EPYC, Intel Xeon).", "r²SCAN+rVV10 single point on a slab in our DFT code, with a search for lower electronic states, 2 runs (64 to 76 atoms): 79 to 133 s each on 16 vCPUs (AMD EPYC).", "optB88-vdW single point on a slab in our DFT code, with a search for lower electronic states, 2 runs (64 to 76 atoms): 22 to 35 s each on 16 vCPUs (AMD EPYC).", "RPBE single point on a slab in our DFT code, with a search for lower electronic states, 2 runs (64 to 76 atoms): 19 to 40 s each on 16 vCPUs (AMD EPYC, Intel Xeon).", "searches for saddles and their ends with a learned potential, and not DFT (76 atoms): 31 s on one shared H100.", "rev-vdW-DF2 force constants of an adsorbate by finite differences in our DFT code, 2 runs (76 atoms): 333 to 947 s each on 16 vCPUs (AMD EPYC, Intel Xeon)."]}